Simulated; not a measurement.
{"formula": "Cu8Au4Ge", "space_group": "Pmm2", "property": "optical response and colour of a metal", "method": {"name": "r²SCAN", "program": "dft", "known_error": "In our tests on 21 metals, its reflectance near 633 nm missed the measured one by 4 percentage points in the median, but by 19 to 28 in copper, TiN and AuAl₂, and in an earlier test by 38 in VN."}, "notes": ["The spectrum is that of independent particles, without local fields or spin–orbit coupling. The free electrons' damping isn't calculated, but taken as 0.1 eV. The transitions between bands are smeared by 0.1 eV, and their lifetimes, which would smooth peaks and dips, are left out.", "A reflectance is a flat surface's at normal incidence, and the colour is that of its mirror reflection in daylight. They and ε are means over polarisations. The film is free-standing and has that mean ε, and the sunlight is AM1.5G. The sphere is far smaller than the wavelength, and a value for a range is a mean over photon energy.", "r²SCAN puts the filled d bands of Cu and Au too high, so any transitions from them begin too low, in a true metal by some tenths of an eV.", "The lowest plasmon is taken as the first energy at which ε₁ rises through zero with an ε₂ under 2, or under 5 if that zero is sharp."], "values": {"unscreened_plasma_energy_of_free_electrons_eV": 5.71, "least_unscreened_plasma_energy_over_polarisations_eV": 5.33, "polarisation_of_plasmon_and_onset": "none, as they are those of the mean ε", "lowest_plasmon_eV": null, "interband_onset_eV": null, "reflectance_percent": {"450 nm": 61, "550 nm": 68, "633 nm": 75, "650 nm": 77}, "permittivity_at_633_nm": {"ε1": -14, "ε2": 11}, "interband_ε2": {"0.5 eV": 168, "0.75 eV": 75, "1 eV": 42, "1.25 eV": 27, "1.5 eV": 15, "2 eV": 10, "3 eV": 7.7, "5 eV": 5.1}, "plasmonic_quality_−ε1/ε2_at_633_nm": 1.3, "colour_CIELAB": {"L*": 86, "a*": 1, "b*": 7, "C*": 7}, "sunlight_absorbed_by_an_opaque_piece_percent": 22, "daylight_through_a_10_nm_film_percent": 32, "width_of_hyperbolic_range_eV": 0.0, "absorption_of_a_small_sphere_in_water_um2_per_um3": {"400 to 700 nm": 22, "700 to 1350 nm": 2.1}, "mean_interband_ε2_from_800_to_2500_nm": 54}, "structure": {"cell": {"a": 3.72, "b": 3.698, "c": 13.594}, "sites": [["Cu", "1a", 0, 0, 0], ["Cu", "1a", 0, 0, 0.2757], ["Cu", "1b", 0, 0.5, 0.4137], ["Cu", "1b", 0, 0.5, 0.709], ["Cu", "1c", 0.5, 0, 0.1368], ["Cu", "1c", 0.5, 0, 0.7081], ["Cu", "1d", 0.5, 0.5, 0.2745], ["Cu", "1d", 0.5, 0.5, 0.5669], ["Au", "1a", 0, 0, 0.5685], ["Au", "1b", 0, 0.5, 0.1368], ["Au", "1c", 0.5, 0, 0.413], ["Au", "1d", 0.5, 0.5, 0.9686], ["Ge", "1a", 0, 0, 0.829]], "relaxed_in": "r²SCAN", "starting_structure": "a calculated one from the Alexandria database"}, "ground_state": {"method": "r²SCAN", "program": "dft", "energy_above_hull_meV_per_atom": 90, "magnetic_order": "none"}, "notes_on_the_results": {"notes": ["The free electrons' plasma energy is 5.71 eV (5.9 along a, 5.9 along b and 5.3 along c). The mean ε₁ first rises through zero at 8.82 eV, but with an ε₂ of 2.5 that is too damped to count as a plasmon. With such a loss a zero counts only if its width is under a fifth of its energy, and this one's width is more than that energy. The mean ε has no plasmon up to 22 eV.", "The mean ε₂ of the transitions between bands is already over 1 at 0.3 eV, the lowest energy that is looked at, so no onset is given.", "The absorption of a small sphere of it in water has no strong, clear peak between 0.5 and 5 eV, but rises to 94 μm² per μm³ by 5 eV. The sphere's plasmon needs ε₁ near −3.5 and a small ε₂."]}, "run_times": {"this_property": ["r²SCAN single point with independent-particle optics (13 atoms, 324 k-points, 162-point k-mesh for the optics, 183 bands, k·p interpolation between the k-points): 7.9 min on 4 vCPUs (Intel Xeon)."]}}